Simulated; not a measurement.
{"material": "amorphous Si₉₅Al₅ oxynitride with 95% N", "nominal_atomic_percent": {"Al": 2.14, "N": 54.38, "O": 2.86, "Si": 40.62}, "how_its_cells_were_made": "The learned potential PET-MAD-S 1.6 cooled 6 melts of about 102 atoms (starting temperature 3400 to 4400 K) at 75 to 97 K/ps, with its pressure corrected to DFT's, to 45% of their starting temperature, and then to 300 K in a few ps. VASP, in r²SCAN+rVV10 without spin, then relaxed each glass's atoms and volume at 0 K. Springs kept the hot anions from pairing. So fast a quench leaves more disorder than a real glass has, and the composition may really crystallise or unmix.", "cell": "Number 3 of 6. One cell's values scatter about the glass's.", "atoms_in_the_cell": {"Al": 2, "N": 56, "O": 3, "Si": 42}, "structure": {"method": "A learned potential's quench, last relaxed in r²SCAN+rVV10 by our DFT code.", "cubic_cell_side_angstrom": 10.242, "positions_angstrom": {"Al": [[4.22, 9.57, 1.13], [2.73, 1.24, 6.21]], "N": [[6.98, 2.6, 2.04], [0.59, 2.37, 9.47], [1.78, 5.14, 5.57], [1.66, 7.9, 1.56], [9.17, 5.77, 5.63], [1.03, 7.97, 7.31], [4.65, 3.63, 0.71], [9.08, 3.01, 7.01], [7.75, 10.19, 2.05], [7.36, 4.43, 0.08], [2.26, 0.45, 1.46], [3.37, 1.35, 9.35], [6.18, 10.09, 8.02], [1.42, 2.39, 6.81], [5.27, 0.84, 0.96], [9.05, 0.67, 5.07], [5.79, 6.19, 1.79], [5.54, 2.55, 8.58], [0.45, 5.33, 0.85], [8.69, 7.29, 1.54], [7.09, 1.36, 6.48], [3.53, 2.76, 3.15], [2.04, 3.11, 1.06], [3.14, 5.67, 1.87], [3.75, 6.82, 6.8], [8.14, 5.16, 2.77], [5.57, 0.92, 3.76], [0.28, 6.55, 3.43], [3.05, 9.86, 7.06], [0.45, 4.98, 7.84], [6.14, 7.51, 7.8], [4.3, 5.98, 4.29], [4.35, 8.88, 9.66], [5.37, 9.11, 5.51], [0.89, 9.85, 5.56], [9.7, 9.54, 0.36], [1.7, 9.6, 9.49], [7.79, 1.54, 9.75], [9.84, 0.24, 7.83], [0.86, 1.65, 3.49], [7.73, 7.78, 3.7], [2.29, 6.4, 9.34], [8.56, 2.93, 4.2], [9.47, 2.96, 1.46], [7.37, 8.82, 9.97], [3.23, 4.25, 7.84], [5.66, 4.6, 6.77], [9.87, 7.5, 9.11], [5.18, 5.68, 9.21], [4.46, 8.54, 2.72], [6.48, 6.55, 5.53], [4.18, 2.37, 5.91], [0.02, 9.22, 3.11], [5.94, 3.79, 4.19], [2.27, 7.82, 4.7], [8.19, 8.71, 6.23]], "O": [[7.95, 5.47, 7.96], [0.42, 4.2, 3.54], [3.11, 0.34, 4.17]], "Si": [[7.3, 6.59, 2.46], [3.65, 5.84, 8.41], [5.61, 5.15, 5.15], [1.2, 7.91, 3.28], [8.62, 8.83, 2.69], [1.75, 4.08, 7.0], [1.94, 6.33, 0.8], [7.37, 3.68, 3.27], [9.53, 9.8, 6.28], [5.95, 8.73, 8.99], [4.39, 6.7, 2.68], [0.33, 5.4, 4.67], [6.71, 9.87, 6.41], [5.8, 4.91, 0.39], [0.09, 1.98, 7.84], [9.13, 4.77, 7.11], [4.78, 2.11, 10.09], [3.26, 9.91, 8.76], [6.39, 1.04, 2.26], [3.38, 3.88, 1.8], [5.29, 7.58, 6.33], [4.64, 3.32, 7.3], [0.5, 3.61, 0.51], [2.0, 1.68, 0.03], [0.35, 9.07, 8.58], [8.03, 7.2, 5.33], [8.39, 2.1, 5.66], [8.82, 8.0, 0.0], [6.77, 1.44, 8.24], [9.64, 5.81, 2.14], [7.89, 2.96, 0.63], [6.35, 5.76, 7.92], [8.13, 0.06, 0.33], [0.2, 0.29, 4.2], [1.16, 9.42, 0.88], [2.03, 8.76, 6.19], [4.65, 9.69, 4.05], [2.97, 6.34, 5.31], [9.91, 2.83, 3.14], [0.85, 6.58, 8.35], [4.82, 2.45, 4.31], [2.46, 1.42, 2.96]]}}, "density": {"method": "The volume that VASP's r²SCAN+rVV10 gave after the learned potential's quench.", "known_error": "It was 4% from the measured density (root mean square) in 45 oxide glasses and dense films.", "g_per_cm3": 3.19}, "thermal_conductivity": {"method": "Calculated by the harmonic theory of Allen and Feldman, in r²SCAN+rVV10 without spin, by our plane-wave PAW DFT code. That relaxed the cell's atoms again at its volume, to 0.003 eV/Å, and found its force constants by perturbation theory, at 500 eV and Γ. They were interpolated to 4×4×4 wavevectors, with the long-ranged forces of the Born charges. A mode's diffusivity sums its couplings to the others by the heat flux, and we gave that sum's delta function a Gaussian's standard deviation of 1.8 meV, which is four spacings of the lower half of the modes. The modes have Bose–Einstein statistics, and the structure is frozen at every temperature. Anharmonicity, the long free paths of sound waves, any electrons' heat and a film's interfaces are left out.", "known_error": "It usually reads low, and it failed its check on films. For about 55 bulk oxide glasses at room temperature, it gave a median 0.8 of the measured value, and 0.65 to 1.1 for eight in ten. About a quarter of those were measured as diffusivities, which we multiplied by our own heat capacities. For 19 oxide and nitride films the median was 0.8 too, but that range was 0.5 to 1.6, and it predicted the changes between one laboratory's films no better than assuming none. In–Zn and In–Ga–Zn oxides read 0.45 to 0.75, and no oxide of Hf or Zr could be checked. Other temperatures are nearly unchecked, and the cold values can be much lower still, as Si₃N₄'s was at 100 K.", "cautions": ["Some of these results are doubtful; see the notes after them."], "at_300_k_w_per_m_k": 1.59, "along_x_y_and_z_at_300_k_w_per_m_k": [1.51, 1.62, 1.63], "by_temperature_w_per_m_k": {"100 K": 0.543, "150 K": 0.91, "200 K": 1.2, "250 K": 1.42, "300 K": 1.59, "400 K": 1.81, "500 K": 1.94, "600 K": 2.03}, "notes_on_the_results": {"cautions": ["In this cell, halving or doubling the Gaussian changes the value at 100 K by 18%."]}}, "dielectric_response": {"method": "Perturbation theory in r²SCAN+rVV10 by our DFT code, on a shifted 2×2×2 mesh, with the ions' part from the harmonic modes at Γ. One soft mode can dominate that part in a cell.", "known_error": "These weren't themselves checked against measurements. In 356 oxide cells both constants were a median 2% above those of a method in VASP, whose static constant erred by about 25% against measured oxides. That one was 1.6 to 1.8 times too high for five of nine films with much La or Zr, and only 0.4 to 0.6 of the four highest measured constants, those of Nb₂O₅, SrTa₂O₆, LaLuO₃ and a bismuth borate.", "electronic_dielectric_constant": 4.29, "static_dielectric_constant": 10.5, "mean_born_charges_e": {"Al": 2.9, "N": -2.5, "O": -2.21, "Si": 3.36}}, "run_times": ["r²SCAN+rVV10 relaxation, perturbation theory with a field and Allen–Feldman sums in our DFT code (103 atoms): 309 s on 16 vCPUs (AMD EPYC)."]}